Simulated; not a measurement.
{"formula": "LiPuO2(AsO4)", "space_group": "P-1", "property": "band gap", "method": {"name": "HSE06, without phonons or spin–orbit coupling", "program": "dft", "known_error": "We have no test on such magnets, and in our tests on four magnetic dioxides of actinides HSE06 missed the measured gap by 0.3 eV on average."}, "notes": ["Spin–orbit coupling, which is left out, splits a partly filled f shell, and may change this gap markedly.", "Coordinates of k are in the reciprocal axes of the conventional cell.", "The remaining notes are on the crystal's structure and ground state.", "A partly filled 5f shell has several states in r²SCAN, and a calculation can end in one that is up to 0.1 eV per atom above the lowest, with another gap and another ranking of the magnetic orders.", "r²SCAN puts the filled 5f levels of plutonium too high and the empty ones too low, so the real gap may be much wider than r²SCAN's, as it was by 1.5 to 2 eV in our tests of three dioxides.", "r²SCAN can choose the wrong magnetic order, or give one to a crystal that really has none."], "caution": "The crystal's structure or ground state is in some doubt; see the notes after the results.", "values": {"band_gap_eV": 3.41, "gap_type": "direct", "valence_top_at": "zone-boundary point k = (0.5, −0.5, 0)", "conduction_bottom_at": "zone-boundary point k = (0.5, −0.5, 0)", "least_direct_gap_eV": 3.41, "band_gap_with_spin_orbit_eV": null}, "structure": {"cell": {"a": 5.012, "b": 5.243, "c": 10.169, "alpha": 90.16, "beta": 97.1, "gamma": 105.61}, "sites": [["Li", "2i", 0.0525, 0.4504, 0.767], ["Pu", "1a", 0, 0, 0], ["Pu", "1h", 0.5, 0.5, 0.5], ["As", "2i", 0.4266, 0.0287, 0.7443], ["O", "2i", 0.178, 0.4785, 0.4031], ["O", "2i", 0.1995, 0.835, 0.8381], ["O", "2i", 0.251, 0.3018, 0.992], ["O", "2i", 0.2578, 0.8374, 0.1652], ["O", "2i", 0.2965, 0.2741, 0.6796], ["O", "2i", 0.4588, 0.8388, 0.6185]], "relaxed_in": "r²SCAN", "starting_structure": "a guess, made by putting other elements into another crystal's structure, and relaxing or resizing it with learned potentials"}, "ground_state": {"method": "r²SCAN", "program": "dft", "energy_above_hull_meV_per_atom": 0, "band_gap_eV": 1.52, "band_gap_with_spin_orbit_eV": 1.4, "magnetic_order": "ferromagnetic", "kind_of_order_is_decided_in_this_method": false}, "notes_on_the_results": {"notes": ["Both edges belong to the majority spin.", "HSE06 with spin–orbit coupling isn't set up here for magnets. The change that the coupling makes in r²SCAN would leave a gap of 3.30 eV, but what it does to this partly filled shell there needn't hold in HSE06.", "The remaining notes are on the crystal's structure and ground state.", "The ground state's moments on plutonium are the spins alone, without the orbital moments that spin–orbit coupling brings. The real moments on plutonium, and their order, may be quite different, or they may vanish.", "The magnetic order is undecided, since the lowest states are too close to rank with confidence.", "The gap depends on the order: in r²SCAN and on the same k-points, another state, with opposed spins and no net moment, has a gap that is 0.08 eV wider."]}, "run_times": {"this_property": ["HSE06 single point with band energies, 2 runs (18 atoms, 24 k-points, bands at 4 k-points, spin-polarised): 8.0 to 11 min each on 16 vCPUs (Intel Xeon).", "PBEsol+U single point, 2 runs (18 atoms, 12 k-points, spin-polarised): 10 to 27 s each on 4 vCPUs (Intel Xeon).", "PBEsol+U search for the lowest filling of the orbitals (18 atoms, 12 k-points, spin-polarised, light settings): 51 s on 4 vCPUs (Intel Xeon).", "Together these used 5.3 vCPU-hours."]}}